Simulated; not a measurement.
{"formula": "CuVO3", "space_group": "R-3", "property": "vacancy", "of": {"defect": "V vacancy", "charge": 0}, "method": {"name": "r²SCAN supercell, relaxed in a fixed cell", "program": "dft", "known_error": "In 25 pure metals the vacancy's energy was 0.3 eV from the measured one on average and up to 1.1 eV off, and five vacancies other than O's in compounds with a gap were 0.2 to 1.1 eV too low; no alloy or metallic compound was checked, and of magnetic compounds only two oxides, whose O vacancies were 0.3 and 0.9 eV too high."}, "notes": ["Those differ slightly, which adds to the error of any difference between the runs, and can by itself fail a check.", "Only the neutral defect was calculated, though in a crystal with a gap a charged one may cost less.", "The remaining notes are on the crystal's structure and ground state.", "r²SCAN puts Cu's and Ag's filled d levels too high, so such a compound's gap is typically 0.8 to 1.5 eV too narrow, and can close."], "values": {"formation_energy_with_its_atom_put_in_its_element_eV": null, "element_as": null, "change_of_net_moment_muB": null}, "structure": {"cell": {"a": 4.929, "c": 14.059}, "sites": [["Cu", "6c", 0, 0, 0.1415], ["V", "6c", 0, 0, 0.3552], ["O", "18f", 0.0078, 0.37, 0.9237]], "relaxed_in": "r²SCAN", "starting_structure": "a calculated one from the Materials Project"}, "ground_state": {"method": "r²SCAN", "program": "dft", "energy_above_hull_meV_per_atom": 0, "magnetic_order": "none"}, "notes_on_the_results": {"notes": ["Its energy isn't settled. It changes the moments of atoms over 5.0 Å away by up to 0.3 μB, so either its own holes or electrons have settled far from it, or the whole supercell has turned magnetic. In a supercell of 130 atoms that repeats every 11.3 Å, the calculation gave 6.74 eV for the vacancy, against bcc V (space group Im-3m). The cell's net moment changed by 5.00 μB. A lone vacancy's energy in this crystal may be very different, so nothing here counts as a value. A learned potential (PET-OMat) gave DFT its first guess. Six further starting structures for DFT had a new bond or two between the vacancy's anions. Those gave no clearly lower form."]}, "run_times": {"this_property": ["The learned potential PET-OMat, relaxations of a supercell with a vacancy (129 atoms, 1 defect position): 2.6 min on 16 vCPUs (AMD EPYC).", "r²SCAN relaxation in a fixed cell, 17 runs (2×2×2 k-mesh): from 57 s (129 atoms, 7 steps) to 6.5 min (129 atoms, 14 steps) on 16 vCPUs (AMD EPYC), summing to 56 min.", "r²SCAN single point, 34 runs: from 17 s (10 atoms, 702 k-points) to 4.9 min (129 atoms, 54 k-points, spin-polarised) on 16 vCPUs (AMD EPYC), summing to 94 min.", "r²SCAN single point (10 atoms, 104 k-points): 11 s on 4 vCPUs (AMD EPYC).", "r²SCAN single point (129 atoms, 2×2×2 k-mesh, spin-polarised): 27 min on 16 vCPUs (AMD EPYC).", "Together these used 48 vCPU-hours.", "Its runs, timed or not, include those on the perfect crystal, but not any shared ones behind its element's energy."]}}